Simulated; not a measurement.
{"formula": "PdAuZn6", "space_group": "P4/mmm", "property": "plasma frequency and Fermi velocity", "method": {"name": "r²SCAN", "program": "The DFT code and BoltzTraP2 26.3.1", "known_error": "In our tests on 28 metals, its plasma frequencies missed the measured ones by 13% in the median and were mostly too high, most of all in the magnets Fe and FeSn, at 1.7 and 2.6 times the measured."}, "notes": ["BoltzTraP2 interpolated the bands from 2763 irreducible k-points. The sums over the Fermi surface are at 300 K, without spin–orbit coupling. The plasma frequency is Drude's, unscreened. All electrons are taken to have one mean free path λ, which isn't calculated. Correlations that make electrons heavier are left out."], "structure": {"cell": {"a": 3.844, "c": 7.755}, "sites": [["Pd", "1a", 0, 0, 0], ["Au", "1b", 0, 0, 0.5], ["Zn", "1c", 0.5, 0.5, 0], ["Zn", "1d", 0.5, 0.5, 0.5], ["Zn", "4i", 0, 0.5, 0.2441]], "relaxed_in": "r²SCAN", "starting_structure": "a calculated one from the Alexandria database"}, "values": {"plasma_frequency_eV": 7.85, "rms_fermi_velocity_1e5_m_per_s": 12.6, "resistivity_times_mean_free_path_1e-16_ohm_m2": 10.5, "lowest_plasma_frequency_eV": 6.77, "highest_plasma_frequency_eV": 8.35, "resistivity_times_mean_free_path_along_best_axis_1e-16_ohm_m2": 9.43, "resistivity_times_mean_free_path_along_worst_axis_1e-16_ohm_m2": 13.4}, "ground_state": {"method": "r²SCAN", "program": "dft", "energy_above_hull_meV_per_atom": 31, "magnetic_order": "none"}, "notes_on_the_results": {"notes": ["The plasma frequency is 8.35 eV in the ab plane and 6.77 along c, with a root mean square of 7.85. On their own k-mesh, these sums have 0.21 states per eV and atom at the Fermi level.", "The resistivity times λ is 9.43 × 10⁻¹⁶ Ω m² in the ab plane and 13.4 along c, with a harmonic mean of 10.5."]}, "run_times": {"this_property": ["r²SCAN single point with band energies, 2 runs (8 atoms, 384 k-points): 13 s (bands at 72 k-points) and 15 s (bands at 175 k-points) on 4 vCPUs (AMD EPYC).", "r²SCAN single point with band energies, 8 runs (8 atoms, 384 k-points): from 8 s (bands at 320 k-points) to 16 s (bands at 1,381 k-points) on 16 vCPUs (AMD EPYC), summing to 99 s.", "BoltzTraP2, band interpolation and Boltzmann transport, 5 runs (8 atoms, 4 bands): from 9 s (72 irreducible k-points) to 55 s (2,763 irreducible k-points) on 4 vCPUs (AMD EPYC), summing to 1.7 min.", "Together these used 35 vCPU-minutes."]}}